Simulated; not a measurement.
{"formula": "Zn2Mo3O8", "space_group": "P6_3mc", "property": "an insulator's gap by GW with its levels iterated, and r²SCAN's screening held", "method": {"name": "evGW₀, starting from the crystal as relaxed in r²SCAN+U (U = 2.7 eV on Mo)", "program": "VASP 6.6.1; our DFT code", "as_run": ["evGW₀, by VASP on top of our DFT code's G₀W₀, on the structure that r²SCAN+U relaxed in our DFT code, without spin–orbit coupling or phonons. The levels in G are iterated, while the orbitals and the screening stay r²SCAN's."], "by_quantity": ["band gap, least direct gap: evGW₀"], "in_general": "The quasiparticle levels are put back into the Green's function until they reproduce themselves, while the orbitals and the screening stay r²SCAN's. That suits s and p semiconductors, and fails where r²SCAN's bands are poor. Spin–orbit coupling and phonons are left out. On nine simple solids it missed measured gaps, with phonons' effect removed, by 0.1 eV on average and 0.4 at worst. Our DFT code calculates the first step and VASP the further cycles. Our own scripts extrapolate the first step in plane waves and k-points, add the cycles' change, and interpolate onto denser bands."}, "structure": {"cell": {"a": 5.773, "c": 9.91}, "sites": [["Zn", "2b", "1/3", "2/3", 0], ["Zn", "2b", "1/3", "2/3", 0.4318], ["Mo", "6c", 0.1454, 0.8546, 0.6982], ["O", "2a", 0, 0, 0.0554], ["O", "2b", "1/3", "2/3", 0.8039], ["O", "6c", 0.1669, 0.8331, 0.3146], ["O", "6c", 0.4882, 0.5118, 0.5831]], "relaxed_in": "r²SCAN+U (U = 2.7 eV on Mo)", "starting_structure": "a measured one from the Crystallography Open Database"}, "values": {"band_gap_by_evGW₀_in_eV": 3.09, "least_direct_gap_by_evGW₀_in_eV": 3.12}, "notes_on_the_results": {"notes": ["evGW₀, by VASP on top of our DFT code's G₀W₀, on the structure that r²SCAN+U relaxed in our DFT code, without spin–orbit coupling or phonons. The levels in G are iterated, while the orbitals and the screening stay r²SCAN's.", "Band gap by evGW₀: 3.09 eV, indirect, from a point near k = (0.4, 0.2, 0) to M. At their nearest, the two edges' k-points lie 0.22 Å⁻¹ apart. The least direct gap is 3.12 eV, at M. Other k-points, in another valley or along a flat band, lie so near an edge in energy that whether the gap is direct is too close to tell. Taken at face value, the valence band is 0.02 eV lower at H than at a point near k = (0.4, 0.2, 0), and the conduction band is 0.02 eV higher at L than at M. Here k is in the reciprocal axes of the conventional cell.", "Between the two edge states r²SCAN gives a gap of 1.91 eV, one step of GW from it gives 2.90 and evGW₀ gives 3.09.", "One step keeps only the share Z of the correction, 0.76 at the top and 0.74 at the bottom, and iterating the levels restores part of the rest.", "Convergence: the first step is our DFT code's, extrapolated in its k-mesh and basis, with a remainder that is fitted to higher cutoffs in small cells. What the cycles add to it is VASP's, on 8 k-points with the screening cut off at 100 eV. The numerical error is about ±0.09 eV, its largest part from the first step's extrapolations."], "on_the_method": {"caveats": ["The numerical error is about ±0.09 eV, its largest part from the first step's extrapolations."], "uncertainty_of_the_calculation": {"band gap": "0.09 eV"}}}, "run_times": {"this_calculation": ["Our DFT code, G₀W₀@r²SCAN quasiparticle energies with their ground state, 4 runs (26 atoms): from 20 s (4 k-points, 764 bands, 100 eV screening cutoff) to 77 s (4 k-points, 1,507 bands, 165 eV screening cutoff) on 4 vCPUs (AMD EPYC), summing to 3.3 min.", "Our DFT code, G₀W₀@r²SCAN quasiparticle energies with their ground state, 2 runs (26 atoms): 86 s (24 k-points, 764 bands, 100 eV screening cutoff) and 88 s (4 k-points, 2,853 bands, 260 eV screening cutoff) on 16 vCPUs.", "Our DFT code, r²SCAN+U single point with band energies (26 atoms, 196 k-points, bands at 4 k-points): 35 s on 4 vCPUs (Intel Xeon 6975P-C)."]}}